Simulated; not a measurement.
{"formula": "KI", "space_group": "Fm-3m", "property": "the elastic constants, and the bulk, shear and Young's moduli, in HSE06", "method": {"name": "small strains in HSE06, starting from the crystal as relaxed in HSE06", "program": "dft", "run_in": "HSE06", "as_run": ["The DFT code strained the relaxed crystal in HSE06. Its stresses are corrected for a coarse k-mesh by runs of r²SCAN."], "in_general": "The crystal is relaxed in HSE06, with D3 dispersion if its ground state is in HSE06+D3 or has layers, chains or molecules, and strained slightly along each independent direction, in its magnetic order. Each cell's atoms are relaxed on a coarse k-mesh, and r²SCAN's change of stress on a fine one corrects for that, except in magnetic, correlated or nearly gapless insulators. The moduli are Hill's means at 0 K. The DFT code relaxes the crystal and each strained cell's atoms, and gives the stresses. Our own scripts combine them and fit the constants."}, "notes": ["The DFT code strained the relaxed crystal in HSE06. Its stresses are corrected for a coarse k-mesh by runs of r²SCAN."], "structure": {"cell": {"a": 7.151}, "sites": [["K", "4a", 0, 0, 0], ["I", "4b", 0.5, 0.5, 0.5]], "relaxed_in": "HSE06", "starting_structure": "a measured one from the Crystallography Open Database"}, "values": {"bulk_modulus_in_HSE06_in_GPa": 11, "shear_modulus_in_HSE06_in_GPa": 6, "Young's_modulus_in_HSE06_in_GPa": 15}, "notes_on_the_results": {"notes": ["Elastic constants in GPa (atoms relaxed under strains of about 1%): C₁₁ = 25.4, C₁₂ = 3.8, C₄₄ = 3.9.", "A polycrystal, by Hill's mean: bulk modulus 11.0 GPa, shear modulus 6.0 GPa, Young's modulus 15.2 GPa, Poisson's ratio 0.27.", "Held at the hybrid's lattice and not its own, and with its atoms relaxed, r²SCAN gives a bulk modulus of 11.0 GPa and a shear modulus of 6.3 GPa."]}, "run_times": {"this_calculation": ["r²SCAN relaxation in a fixed cell for the elastic constants, 3 runs (2 atoms, 6×6×6 k-mesh, 1 step): 3 to 5 s each on 4 vCPUs (Intel Xeon), summing to 12 s.", "HSE06 relaxation in a fixed cell for the elastic constants, 2 runs (2 atoms, 3×3×3 k-mesh, 1 step): 3 to 11 s each on 16 vCPUs (Intel Xeon).", "r²SCAN single point for the elastic constants, 4 runs (2 atoms): from 2 s (3×3×3 k-mesh) to 4 s (6×6×6 k-mesh) on 4 vCPUs (Intel Xeon), summing to 12 s.", "Together these used 5.3 vCPU-minutes."]}}